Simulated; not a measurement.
{"formula": "Sc2BrCl3", "space_group": "C2/m", "property": "orbital make-up of the electronic states", "method": {"name": "r²SCAN+rVV10, with Löwdin's projections of the states", "program": "our DFT code", "known_error": "In our tests on 61 crystals, our DFT code and VASP agreed within 0.05 eV on a centre and 1 point on a share nine times in ten, but another choice of orbitals often changes a share by 10 to 60% of itself, and typically moves a centre by 0.1 eV, or by 0.3 for an early metal's d and 0.7 for a metal's p."}, "notes": ["Our DFT code projects the states on free atoms' orbitals, made orthogonal by Löwdin's method, and our own script averages over energy, so counts and shares are approximate.", "A shell's centre is the mean energy of the middle 80% of its filled states, over all its element's atoms, and its marks are the means around their 10% and 90% points. Its count includes its share of the bonds, so a formally empty shell has one too.", "Energies are from the valence-band top, and states are counted down to −17 eV. A shell may have gaps between its marks, so its centre is a mean and needn't be a level. Weight in a distant band can pull a mark far out, and the centre too.", "The shares of the highest filled and the lowest empty state are means over any states that are degenerate with them. Those within 0.3 eV can differ, since a flatter band nearby can outweigh that state.", "The rest of the states lies in shells that aren't named, such as most elements' outer s, or in no orbital, as between the atoms. Most metals' empty p shells aren't projected on, so their neighbours' counts and shares take in part of that weight.", "The d shell of Sc is wide enough to take in part of the neighbours' states, so its weight in the filled states can be too high.", "These states are calculated without spin–orbit coupling, which would split Br 4p.", "The remaining notes are on the crystal's structure and ground state.", "Without a U, the gap in r²SCAN+rVV10 of a compound with moments on an open d shell can be several times too narrow.", "r²SCAN+rVV10 can choose the wrong magnetic order, or give one to a crystal that really has none."], "caution": "The crystal's structure or ground state is in some doubt; see the notes after the results.", "values": {"filled_shells": {"Sc 3d": {"electrons_per_atom": 1.7, "centre_eV": -3.02, "lower_mark_eV": -6.6, "upper_mark_eV": -0.3}, "Br 4p": {"electrons_per_atom": 5.4, "centre_eV": -5.04, "lower_mark_eV": -6.6, "upper_mark_eV": -4.2}, "Cl 3p": {"electrons_per_atom": 5.4, "centre_eV": -5.85, "lower_mark_eV": -6.9, "upper_mark_eV": -4.8}}, "shares_within_0.3_eV_of_the_valence_band_top_percent": {"Sc 3d": 79, "Cl 3p": 11, "Br 4p": 2, "the rest": 8}, "shares_within_0.3_eV_of_the_conduction_band_bottom_percent": {"Sc 3d": 90, "Cl 3p": 4, "Br 4p": 2, "the rest": 4}, "shares_of_the_highest_filled_state_percent": {"Sc 3d": 80, "Cl 3p": 12, "Br 4p": 1, "the rest": 7}, "shares_of_the_lowest_empty_state_percent": {"Sc 3d": 92, "Br 4p": 3, "Cl 3p": 2, "the rest": 3}}, "structure": {"cell": {"a": 14.192, "b": 3.593, "c": 12.468, "beta": 116.68}, "sites": [["Sc", "4i", 0.2504, 0, 0.3949], ["Sc", "4i", 0.2534, 0, 0.8953], ["Br", "4i", 0.3762, 0, 0.7712], ["Cl", "4i", 0.114, 0, 0.9725], ["Cl", "4i", 0.1141, 0, 0.4789], ["Cl", "4i", 0.3554, 0, 0.2621]], "relaxed_in": "r²SCAN+rVV10", "starting_structure": "a calculated one from the Alexandria database"}, "ground_state": {"method": "r²SCAN+rVV10", "program": "our DFT code", "energy_above_hull_meV_per_atom": 31, "magnetic_order": "antiferromagnetic"}, "notes_on_the_results": {"notes": ["The remaining notes are on the crystal's structure and ground state.", "Started from a learned potential's guess instead, DFT relaxes the crystal into another form, with space group C2/m and 23.82 Å³ per atom, which is 9 meV per atom lower, and which the energy above the hull doesn't count."]}, "run_times": {"this_property": ["Our DFT code, r²SCAN+rVV10 single point with density of states (24 atoms, 72 k-points, 400-point k-mesh for the density of states, spin-polarised): 85 s on 16 vCPUs (Intel Xeon)."]}}